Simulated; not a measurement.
{"formula": "Ti6Pd5Al", "space_group": "Immm", "property": "electric field gradients and quadrupole couplings", "method": {"name": "r²SCAN", "program": "our DFT code", "known_error": "In our tests on 74 crystals, none a known magnet or with a U, 83 quadrupole couplings lay typically 10% from the measured ones, but small ones can be far off, and in four salts with nearly degenerate d orbitals Fe's Mössbauer splittings were mostly 1.6 to 3 times too large."}, "notes": ["The gradients are for atoms at rest. Vzz is the tensor's principal value of largest size. A coupling is the size of eQVzz/h, for the isotope's tabulated quadrupole moment Q (Stone, IAEA, INDC(NDS)-0833, 2021). A site's number counts its element's sites in the structure's order.", "The gradients are those of the magnetic state, whose order, uneven filling of the orbitals or slight distortion can give a site a gradient or an asymmetry that the structure's symmetry forbids. Where it makes a site's atoms differ, the largest is given. An NQR line leaves out the hyperfine field of that order, which would split it.", "The remaining notes are on the crystal's structure and ground state.", "r²SCAN can give a metal moments that are too large, or that the real one lacks, and can choose the wrong order."], "caution": "Some of these results are doubtful; see the notes after them.", "values": {"sites": {"Ti1": {"Vzz_1e21_V_per_m2": -0.58, "asymmetry": 0.19, "isotope": "49Ti", "quadrupole_coupling_size_MHz": 3.46, "highest_NQR_line_MHz": 0.739}, "Ti2": {"Vzz_1e21_V_per_m2": 0.33, "asymmetry": 0.01, "isotope": "49Ti", "quadrupole_coupling_size_MHz": 2.0, "highest_NQR_line_MHz": 0.428}, "Pd1": {"Vzz_1e21_V_per_m2": -2.94, "asymmetry": 0.41, "isotope": "105Pd", "quadrupole_coupling_size_MHz": 46.9, "highest_NQR_line_MHz": 13.6}, "Pd2": {"Vzz_1e21_V_per_m2": -2.22, "asymmetry": 0.99, "isotope": "105Pd", "quadrupole_coupling_size_MHz": 35.4, "highest_NQR_line_MHz": 9.39}, "Pd3": {"Vzz_1e21_V_per_m2": -4.6, "asymmetry": 0.13, "isotope": "105Pd", "quadrupole_coupling_size_MHz": 73.4, "highest_NQR_line_MHz": 21.9}, "Al": {"Vzz_1e21_V_per_m2": -1.53, "asymmetry": 0.05, "Vzz_axis": "along b", "isotope": "27Al", "quadrupole_coupling_size_MHz": 5.43, "highest_NQR_line_MHz": 1.63}}}, "structure": {"cell": {"a": 3.947, "b": 7.967, "c": 11.852}, "sites": [["Ti", "4g", 0, 0.2397, 0], ["Ti", "8l", 0, 0.2561, 0.3318], ["Pd", "2b", 0, 0.5, 0.5], ["Pd", "4i", 0, 0, 0.1714], ["Pd", "4j", 0.5, 0, 0.3423], ["Al", "2c", 0.5, 0.5, 0]], "relaxed_in": "r²SCAN", "starting_structure": "a calculated one from the Alexandria database"}, "ground_state": {"method": "r²SCAN", "program": "our DFT code", "energy_above_hull_meV_per_atom": 42, "magnetic_order": "antiferromagnetic"}, "notes_on_the_results": {"notes": ["By Löwdin's projections, Al's p orbital along the axis of Vzz holds 0.98 electrons, and the two across it 0.88 each on average. These counts move charge from anions to cations, so they compare only between sites with like neighbours, and to about 0.03 electron. In our tests an imbalance of under 0.2 electron followed the gradient poorly.", "The gradient at Pd1, Pd2 and Pd3 is what is left of large parts that cancel. In our repeats of gradients over 0.3 × 10²¹ V/m² that passed our other checks, our DFT code's and VASP's sizes differed by over a quarter at 3 of 36 sites of Pd and 12 of 55 of Pt.", "At Ti1, Ti2, Pd1, Pd2 and Pd3, a coarser mesh of k-points may change the gradient by up to a quarter, or by 0.04 × 10²¹ V/m² where it is small.", "Where the asymmetry is near 1, Vzz's sign and axis say little."]}, "run_times": {"this_property": ["Our DFT code, r²SCAN single point with electric field gradients, 2 runs (24 atoms, spin-polarised): 44 s (270 k-points) and 1.8 min (480 k-points) on 16 vCPUs.", "Our DFT code, r²SCAN single point (24 atoms, 270 k-points, spin-polarised): 2.0 min on 16 vCPUs (Intel Xeon).", "Together these used 73 vCPU-minutes."]}}